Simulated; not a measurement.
{"formula": "LaAgOS", "space_group": "P4/nmm", "property": "point defect", "of": {"defect": "Co on La's site"}, "method": {"name": "r²SCAN supercell at one k-point, searched from several starting structures in PBEsol, corrected for its size, and set against HSE06's band edges", "program": "VASP 6.6.1, with our DFT code for the band edges and the permittivity, and pydefect 0.10.1 for the correction", "known_error": "Twenty-nine levels of Ti to Cu, nearly all in tetrahedral semiconductors, were 0.2 eV from measured ones on average, but both in gaps of over 3.5 eV were 0.8 too high; formation energies were 0.5 eV off for Schottky and Frenkel pairs, nearly all in halides, and a like calculation of neutral oxygen vacancies was 0.8 eV off."}, "notes": ["Charges from +2 to −2 were calculated, in a supercell of 64 atoms whose images lie 11.5 Å apart. There, at one mean-value k-point, away from Γ, VASP relaxed 25 defect structures with PBEsol, and then, with r²SCAN, the best at each charge that the defect held. A relaxation stops, often at its first step in the second functional, once it is predicted to gain under 4 meV more in the first or 8 meV in the second, and that gain is counted. One that runs out of steps may have up to 50 meV left. The size correction (after Kumagai and Oba) uses a static permittivity of 16 to 32 by axis.", "An electron that might trap itself beside it wasn't sought. Only the nearest neighbours are listed, so longer bonds may be left out.", "The remaining notes are on the crystal's structure and ground state.", "r²SCAN puts Cu's and Ag's filled d levels too high, so such a compound's gap is typically 0.6 to 1.1 eV too narrow, and can close."], "caution": "Some of these results are doubtful; see the notes after them.", "values": {"stable_charges": null, "transition_levels": null, "formation_energy_with_fermi_level_at_valence_band_top_eV": null, "formation_energy_with_fermi_level_in_mid_gap_eV": null}, "structure": {"origin_choice": 2, "cell": {"a": 4.069, "c": 9.1}, "sites": [["Ag", "2a", 0.75, 0.25, 0], ["La", "2c", 0.25, 0.25, 0.3646], ["O", "2b", 0.75, 0.25, 0.5], ["S", "2c", 0.25, 0.25, 0.8081]], "relaxed_in": "r²SCAN", "starting_structure": "a measured one from the Crystallography Open Database"}, "ground_state": {"method": "r²SCAN", "program": "our DFT code", "energy_above_hull_meV_per_atom": 0, "magnetic_order": "none"}, "notes_on_the_results": {"notes": ["The band edges are HSE06's, by our DFT code, 2.4 eV apart. Aligned by the mean electrostatic potential, HSE06's valence-band top lies 0.46 eV below r²SCAN's, and its conduction-band bottom 0.14 eV above r²SCAN's, whose gap is 1.77 eV with the supercell's settings. Unless it is said below, a deep level stays put while those edges move, so its depth changes by that edge's shift.", "The defect's levels aren't settled, since at a charge of +2 and +1 the whole cell rearranged. Started from the same rearrangement, the perfect supercell falls by 0.19 eV in PBEsol, so at the search's rough settings the crystal itself isn't stable.", "The study goes on without counting those runs of the defect, so none of the numbers below is settled. That leaves no calculated state at a charge of +2 and +1, though one there may be stable. It may lie far lower, so any formation energy below may be far too high, and any charge beyond those that were calculated is a guess. As the Fermi level rises through the gap, the defect's charge goes from 0 to −1. (0/−1) lies 0.82 eV above the valence-band top and 1.55 eV below the conduction-band bottom.", "At a charge of 0, with two unpaired electrons and 81% of the atoms' spin on one Co, it has 4 O at 1.85 to 1.95 Å and 1 S at 2.61 Å, where La had 4 O at 2.38 Å and 4 S at 3.28 Å (of which 4 S are now 4.20 Å away), and lies 1.4 Å off the site. At a charge of −1, with three unpaired electrons and 90% of the atoms' spin on one Co, it has 4 O at 2.02 Å, where La had 4 O at 2.38 Å and 4 S at 3.28 Å (of which 4 S are now 3.98 Å away), and lies 1.1 Å off the site.", "Formation energy, not settled: 1.92 eV with the Fermi level in mid-gap (2.28 eV at the valence-band top and 0.73 eV at the conduction-band bottom), under the conditions of growth that favour the defect most, with chemical potentials, counted from the elements at 0 K, of −0.61 eV for Co and −6.06 eV for La, in equilibrium with elemental Ag, solid La₂O₂S from the Materials Project, solid AgCoS₂ from OQMD and solid La₂O₂(SO₄) from the Materials Project.", "At a charge of 0 the defect can capture an electron from the conduction-band bottom, which frees 1.55 eV. Its luminescence isn't settled, since its levels aren't, so these numbers are only for information. The atoms then move, by 3.2 amu^½ Å in mass-weighted distance, and give 0.95 eV to phonons, so the emission peaks at 0.61 eV. Of that relaxation, 0.20 eV is the correction for the cell's size, mostly for the ions' polarisation beyond it. The motion and its forces are only those within the cell. By the forces that set off that motion, the phonons' mean energy is 61 meV, and so the Huang–Rhys factor is 16. That makes the band 0.57 eV wide at half its height in the cold, and 0.62 eV at 300 K. The two states' parabolas cross 0.10 eV up, which is the classical barrier to capture without light. Any error in HSE06's gap passes into these energies.", "At a charge of +2, +1, 0 and −2 at least one starting structure didn't settle, or rearranged the whole cell, and is left out. Where Co has a partly filled d or f shell, its levels are less sure, since r²SCAN misplaces such a shell.", "These further numbers aren't settled. A state at a charge of +1 isn't counted, since the whole cell rearranged, and some of the charge is in a band. A state at a charge of +2 isn't counted, since the whole cell rearranged. If they are counted, then by r²SCAN's own states, at +2, +1, 0, −1 and −2, (+1/0) lies 0.46 eV above the valence-band top, and the uncounted state at a charge of +2 misses being stable by 2.46 eV. A carrier in a wide orbital is counted from its band edge there, and moves with it from r²SCAN to HSE06. The energy of so spread a hole depends on the cell. At its one k-point, the perfect crystal's highest filled level lies 0.13 eV below the valence-band top. A rearranged cell's energy may include the 0.19 eV that the perfect supercell gains too."]}, "run_times": {"this_property": ["Our DFT code, r²SCAN single point (8 atoms, 64 k-points): 6 s on 4 vCPUs (AMD EPYC).", "Our DFT code, HSE06 single point (8 atoms, 64 k-points): 19 s on 16 vCPUs (AMD EPYC).", "Our DFT code, r²SCAN single point with band energies (8 atoms, 128 k-points, bands at 4 k-points): 9 s on 4 vCPUs (AMD EPYC).", "Our DFT code, r²SCAN DFPT Γ-point phonons, permittivity and Born charges with their ground state (8 atoms, 100 k-points, further k-points of its own for the field's response): 22 s on 16 vCPUs (AMD EPYC).", "pydefect, finite-size charge corrections, 29 runs: 2 to 4 s each on 4 vCPUs, summing to 68 s.", "Its runs, timed or not, include those on the perfect crystal, and any on an element, but not those behind its hull of competing phases."]}}